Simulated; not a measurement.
{"material": "amorphous B₂O₃ on InP", "family": "amorphous insulators on silicon, germanium and other cubic channels", "design": {"channel": "InP", "host": "B", "guest": null, "share": 0.3, "nitrogen": 0}, "what": "one periodic stack of amorphous B₂O₃ and InP(001), with two interfaces", "formula": "In48B72O120P40", "method": "A stack is periodic, with two abrupt interfaces on InP(001), and has no native oxide, interlayer, hydrogen or fixed charge. Both of the channel's faces end in In. The insulator has just enough extra anions to take the electrons of the faces' cut bonds. The insulator was melted and quenched between the faces by the learned potential PET-MAD, with every mass set to 25 u, under restraints that keep the channel whole, its back bonds free of anions, the anions apart and the film unpolarised. Then r²SCAN relaxed it for up to about eight steps at one k-point, with the channel's inner planes held, and lined up the two sides by the potentials at their atoms. The insulator's edges are medians over 6 cells of the glass alone, which PET-MAD quenched and r²SCAN relaxed. They are from PBE0 with 1/ε∞ of exact exchange, in one snapshot of PET-MAD's zero-point and 300 K vibrations. The channel's edges are HSE06's at r²SCAN's lattice, with the valence edge raised as spin–orbit coupling raises r²SCAN's. The code is our DFT code, but for the channel's lattice and spin–orbit shift and the glass's ε∞, which are VASP's.", "check_against_measurements": {"summary": "This method failed its check, against internal photoemission from one group on 12 channels and photoemission from seven groups on silicon. Between channels, a change in the insulator's conduction edge over the channel's valence edge was 0.68 eV off (root mean square), where 0.5 was allowed and predicting no change gives 0.70. A change of insulator was 0.69 eV off for electrons, against 0.64, and 0.87 for holes, against 0.92. Without silica, both were about twice as far off as predicting no change. Against internal photoemission, the conduction edges of insulators other than silica lay 0.5 eV too low on silicon, on average, and 0.5 eV too high on germanium. Barriers for holes were 0.7 eV too high on average, and Al₂O₃'s and HfO₂'s on silicon 0.9 to 2.3 eV too high. Nine of the alloy channels weren't compared, SiGe among them. The channel's gap, which the barrier for electrons subtracts, is unchecked, as are the density, the permittivity and the bonds.", "properties": {}}, "caveats": ["The potential feels no long-range field, and it sets where the ions near the interface end up, and so the interface's dipole. Melting eight pairs again in r²SCAN moved their mean barriers by up to 0.7 eV, and the standard errors leave that out.", "A stack has a gap if r²SCAN gives it over 0.3 eV at its one k-point. The others are averaged in, and the mean is unsound if they are the majority.", "By our own rule, a cell is partly crystallised if its cations' strongest Bragg peak is over half a perfect crystal's. Glassy ones have 0.15 to 0.4 of it, and some lie between.", "The hybrid's gaps of these glasses can miss those of real films by about 2 eV either way. Silica's is 9.9 eV against a measured 8.9 (Afanas'ev and Stesmans, 2000)."], "this_stack": {"electron_barrier_ev": 5.694, "hole_barrier_ev": 3.361, "r2scan_gap_at_one_k_point_ev": 1.21}, "mean_of_all_stacks": {"electron_barrier_ev": 5.051, "hole_barrier_ev": 4.004, "percent_with_a_gap": 100.0}, "partly_crystallised": false, "strongest_bragg_peak_of_the_cations": 0.186, "mean_atom_of_the_channel_faces": {"bonds_to_insulator_anions": 2.625, "bonds_to_insulator_cations": 0.062, "bonds_along_the_face": 0.0, "share_with_under_four_bonds": 0.0}, "largest_force_left_ev_angstrom": 0.245, "quench_ps": 14.1, "structure_from_learned_potential": {"lattice_angstrom": [[11.81, 0.0, 0.0], [0.0, 11.81, 0.0], [0.0, 0.0, 34.422]], "sites_fractional": [["In", 0.0056, 0.0129, 0.4265], ["In", 0.2454, 0.2638, 0.4274], ["In", 0.0333, 0.4796, 0.4331], ["In", 0.2485, 0.7616, 0.4243], ["In", 0.5023, 0.9944, 0.4149], ["In", 0.7382, 0.2344, 0.4291], ["In", 0.5037, 0.4891, 0.4228], ["In", 0.7399, 0.7128, 0.4222], ["P", 0.1279, 0.3714, 0.3792], ["P", 0.3698, 0.129, 0.3838], ["P", 0.1206, 0.8801, 0.3842], ["P", 0.3723, 0.622, 0.3866], ["P", 0.6314, 0.3647, 0.3842], ["P", 0.8728, 0.1245, 0.3846], ["P", 0.6351, 0.8617, 0.3822], ["P", 0.8935, 0.6093, 0.3889], ["In", 0.9959, 0.2469, 0.3414], ["In", 0.2502, 0.0014, 0.3417], ["In", 0.9966, 0.7466, 0.3434], ["In", 0.2515, 0.5019, 0.3411], ["In", 0.4986, 0.2481, 0.3418], ["In", 0.7524, 0.9989, 0.3417], ["In", 0.4971, 0.7456, 0.3419], ["In", 0.756, 0.4997, 0.3437], ["P", 0.125, 0.125, 0.3002], ["P", 0.375, 0.375, 0.3002], ["P", 0.125, 0.625, 0.3002], ["P", 0.375, 0.875, 0.3002], ["P", 0.625, 0.125, 0.3002], ["P", 0.875, 0.375, 0.3002], ["P", 0.625, 0.625, 0.3002], ["P", 0.875, 0.875, 0.3002], ["In", 0.0, 0.0, 0.2573], ["In", 0.25, 0.25, 0.2573], ["In", 0.0, 0.5, 0.2573], ["In", 0.25, 0.75, 0.2573], ["In", 0.5, 0.0, 0.2573], ["In", 0.75, 0.25, 0.2573], ["In", 0.5, 0.5, 0.2573], ["In", 0.75, 0.75, 0.2573], ["P", 0.125, 0.375, 0.2144], ["P", 0.375, 0.125, 0.2144], ["P", 0.125, 0.875, 0.2144], ["P", 0.375, 0.625, 0.2144], ["P", 0.625, 0.375, 0.2144], ["P", 0.875, 0.125, 0.2144], ["P", 0.625, 0.875, 0.2144], ["P", 0.875, 0.625, 0.2144], ["In", 0.0, 0.25, 0.1715], ["In", 0.25, 0.0, 0.1715], ["In", 0.0, 0.75, 0.1715], ["In", 0.25, 0.5, 0.1715], ["In", 0.5, 0.25, 0.1715], ["In", 0.75, 0.0, 0.1715], ["In", 0.5, 0.75, 0.1715], ["In", 0.75, 0.5, 0.1715], ["P", 0.125, 0.125, 0.1287], ["P", 0.375, 0.375, 0.1287], ["P", 0.125, 0.625, 0.1287], ["P", 0.375, 0.875, 0.1287], ["P", 0.625, 0.125, 0.1287], ["P", 0.875, 0.375, 0.1287], ["P", 0.625, 0.625, 0.1287], ["P", 0.875, 0.875, 0.1287], ["In", 0.0049, 0.9981, 0.0851], ["In", 0.2526, 0.2468, 0.0838], ["In", 0.9998, 0.5, 0.0861], ["In", 0.2444, 0.7566, 0.0853], ["In", 0.5008, 0.0006, 0.0852], ["In", 0.7472, 0.2529, 0.0867], ["In", 0.4987, 0.5036, 0.085], ["In", 0.7478, 0.7513, 0.0845], ["P", 0.1211, 0.3749, 0.0424], ["P", 0.3831, 0.1244, 0.0408], ["P", 0.1346, 0.8868, 0.0391], ["P", 0.3745, 0.636, 0.0441], ["P", 0.6311, 0.3829, 0.0431], ["P", 0.8733, 0.1257, 0.0464], ["P", 0.6245, 0.8779, 0.0407], ["P", 0.8743, 0.6226, 0.0431], ["In", 0.9793, 0.2601, 0.0026], ["In", 0.277, 0.9976, 0.9909], ["In", 0.005, 0.7499, 0.0049], ["In", 0.2623, 0.4989, 0.0054], ["In", 0.5219, 0.2454, 0.0017], ["In", 0.7564, 0.0041, 0.0016], ["In", 0.4777, 0.7739, 0.9981], ["In", 0.7549, 0.4977, 0.9976], ["B", 0.7011, 0.9964, 0.909], ["B", 0.7994, 0.4443, 0.6507], ["B", 0.9502, 0.5997, 0.8029], ["B", 0.3218, 0.7587, 0.5238], ["O", 0.4283, 0.2105, 0.6223], ["B", 0.4376, 0.8186, 0.4727], ["O", 0.2875, 0.3831, 0.5222], ["B", 0.5022, 0.3372, 0.8468], ["B", 0.0881, 0.9606, 0.667], ["B", 0.0954, 0.5529, 0.9498], ["O", 0.699, 0.1655, 0.6831], ["O", 0.7104, 0.5823, 0.7868], ["B", 0.6351, 0.0448, 0.4841], ["O", 0.8632, 0.366, 0.9718], ["B", 0.9106, 0.6024, 0.6723], ["O", 0.0342, 0.1371, 0.9653], ["B", 0.7144, 0.9063, 0.6394], ["O", 0.9354, 0.5757, 0.7638], ["O", 0.6996, 0.7364, 0.4852], ["B", 0.9271, 0.2365, 0.6583], ["B", 0.4848, 0.604, 0.7175], ["O", 0.1281, 0.2916, 0.9384], ["B", 0.8876, 0.888, 0.6784], ["O", 0.0406, 0.4238, 0.701], ["B", 0.4463, 0.3343, 0.4808], ["O", 0.38, 0.88, 0.9679], ["O", 0.8655, 0.147, 0.6443], ["O", 0.6312, 0.5901, 0.4474], ["O", 0.0019, 0.3201, 0.8262], ["B", 0.7512, 0.579, 0.8239], ["O", 0.9965, 0.5942, 0.6456], ["O", 0.8941, 0.7667, 0.7629], ["B", 0.914, 0.3644, 0.6026], ["O", 0.7155, 0.0195, 0.6374], ["O", 0.3155, 0.4872, 0.7942], ["B", 0.6705, 0.2854, 0.6811], ["O", 0.3749, 0.8568, 0.812], ["B", 0.1046, 0.6236, 0.6558], ["O", 0.0561, 0.6362, 0.8131], ["O", 0.7415, 0.2767, 0.9248], ["O", 0.3084, 0.7218, 0.5601], ["O", 0.5744, 0.1543, 0.7536], ["O", 0.8663, 0.9533, 0.7832], ["O", 0.5067, 0.4345, 0.4883], ["O", 0.5436, 0.2354, 0.8346], ["O", 0.9168, 0.8546, 0.8415], ["B", 0.0849, 0.9922, 0.5318], ["B", 0.9052, 0.9121, 0.5047], ["O", 0.3512, 0.7008, 0.8542], ["O", 0.6302, 0.3234, 0.7186], ["O", 0.1456, 0.7271, 0.6453], ["O", 0.3829, 0.8864, 0.4457], ["B", 0.9871, 0.4491, 0.9017], ["O", 0.5876, 0.2985, 0.6497], ["B", 0.3519, 0.41, 0.5551], ["O", 0.4723, 0.0008, 0.7795], ["B", 0.1958, 0.0817, 0.4786], ["O", 0.1856, 0.9012, 0.6752], ["O", 0.8908, 0.1945, 0.7904], ["O", 0.1967, 0.3651, 0.8283], ["B", 0.1763, 0.1336, 0.6866], ["O", 0.3828, 0.6666, 0.6201], ["O", 0.4439, 0.8401, 0.5901], ["O", 0.936, 0.3521, 0.5634], ["O", 0.4305, 0.0611, 0.5312], ["B", 0.9074, 0.2897, 0.4813], ["O", 0.9871, 0.9094, 0.6598], ["O", 0.6164, 0.1011, 0.4495], ["O", 0.7392, 0.5761, 0.9457], ["O", 0.9871, 0.9327, 0.5321], ["O", 0.1085, 0.2487, 0.5622], ["O", 0.1033, 0.0749, 0.6629], ["O", 0.175, 0.5453, 0.5126], ["B", 0.1018, 0.7174, 0.8363], ["B", 0.4064, 0.5325, 0.7761], ["O", 0.4553, 0.2442, 0.505], ["B", 0.6574, 0.6568, 0.9462], ["B", 0.3034, 0.4071, 0.8228], ["O", 0.8306, 0.4379, 0.6118], ["O", 0.569, 0.6498, 0.971], ["O", 0.8858, 0.8613, 0.9792], ["B", 0.6185, 0.8124, 0.8943], ["O", 0.0557, 0.7466, 0.8717], ["B", 0.9645, 0.8161, 0.8752], ["O", 0.1711, 0.394, 0.4666], ["B", 0.3821, 0.7433, 0.5913], ["O", 0.1853, 0.0998, 0.7246], ["O", 0.4909, 0.582, 0.8785], ["O", 0.5133, 0.5358, 0.7927], ["O", 0.1272, 0.6327, 0.4513], ["O", 0.2365, 0.2199, 0.6707], ["O", 0.3919, 0.5756, 0.7395], ["O", 0.6243, 0.8482, 0.622], ["O", 0.316, 0.346, 0.9195], ["B", 0.2082, 0.4376, 0.5006], ["O", 0.9276, 0.676, 0.703], ["O", 0.6812, 0.5814, 0.8552], ["B", 0.8373, 0.1438, 0.8211], ["B", 0.9163, 0.6702, 0.742], ["B", 0.2175, 0.7941, 0.6664], ["O", 0.9158, 0.9214, 0.4656], ["O", 0.5235, 0.7825, 0.8745], ["B", 0.15, 0.4542, 0.6954], ["B", 0.0908, 0.3757, 0.8424], ["O", 0.1493, 0.9925, 0.4975], ["B", 0.2967, 0.3098, 0.6866], ["B", 0.3415, 0.2413, 0.5998], ["O", 0.2931, 0.1417, 0.4874], ["B", 0.583, 0.5252, 0.8647], ["O", 0.5728, 0.9832, 0.5744], ["O", 0.896, 0.3787, 0.9025], ["B", 0.3924, 0.1472, 0.5091], ["B", 0.4571, 0.69, 0.8699], ["O", 0.4023, 0.3376, 0.4442], ["B", 0.972, 0.2755, 0.7908], ["O", 0.6605, 0.9177, 0.8844], ["B", 0.0041, 0.3248, 0.7187], ["O", 0.2728, 0.1582, 0.5851], ["B", 0.6224, 0.2619, 0.7507], ["O", 0.491, 0.2706, 0.9435], ["B", 0.7608, 0.1118, 0.6566], ["O", 0.6254, 0.0902, 0.5198], ["B", 0.1342, 0.1744, 0.9506], ["B", 0.7135, 0.848, 0.4967], ["O", 0.5091, 0.7392, 0.4593], ["B", 0.1665, 0.1536, 0.5708], ["O", 0.8029, 0.8751, 0.5193], ["B", 0.8329, 0.3418, 0.9335], ["B", 0.5418, 0.0448, 0.5439], ["O", 0.2389, 0.3888, 0.7074], ["O", 0.8117, 0.5467, 0.6692], ["O", 0.6723, 0.7515, 0.922], ["B", 0.0113, 0.286, 0.5447], ["B", 0.5464, 0.8905, 0.5971], ["O", 0.8858, 0.0534, 0.8408], ["O", 0.6749, 0.1543, 0.977], ["B", 0.2109, 0.3692, 0.9325], ["B", 0.6492, 0.2375, 0.8178], ["B", 0.2774, 0.0795, 0.7473], ["O", 0.377, 0.3779, 0.9851], ["B", 0.5006, 0.5138, 0.5189], ["O", 0.3762, 0.1391, 0.7416], ["B", 0.3715, 0.9507, 0.7892], ["B", 0.3968, 0.3325, 0.9482], ["O", 0.9743, 0.3071, 0.6305], ["O", 0.2721, 0.9937, 0.7742], ["O", 0.1215, 0.0479, 0.5632], ["O", 0.9081, 0.3769, 0.4548], ["B", 0.8783, 0.8776, 0.7536], ["O", 0.9608, 0.2397, 0.6969], ["O", 0.8752, 0.917, 0.7167], ["O", 0.5813, 0.4108, 0.8615], ["O", 0.4738, 0.628, 0.6791], ["O", 0.3909, 0.3603, 0.8419], ["O", 0.7974, 0.8456, 0.6575], ["O", 0.0184, 0.3182, 0.7579], ["O", 0.2449, 0.7274, 0.4934], ["O", 0.6614, 0.1023, 0.9101], ["O", 0.5512, 0.6144, 0.5134], ["B", 0.8899, 0.9518, 0.8222], ["O", 0.2314, 0.1162, 0.9499], ["B", 0.3921, 0.6834, 0.6597], ["O", 0.7844, 0.9687, 0.9372], ["O", 0.3338, 0.3546, 0.5884], ["O", 0.7712, 0.3507, 0.67], ["B", 0.3055, 0.7816, 0.8303], ["B", 0.476, 0.1006, 0.7587], ["O", 0.0715, 0.442, 0.8747], ["O", 0.732, 0.1716, 0.8329], ["B", 0.8674, 0.8838, 0.9412], ["O", 0.1114, 0.6333, 0.9769], ["O", 0.1913, 0.482, 0.9454], ["O", 0.8663, 0.5853, 0.8299], ["O", 0.143, 0.1193, 0.4456], ["O", 0.6659, 0.3033, 0.7852], ["B", 0.6053, 0.5738, 0.7713], ["B", 0.5928, 0.6659, 0.4784], ["O", 0.4067, 0.3275, 0.6781], ["O", 0.8204, 0.2146, 0.4797], ["O", 0.6422, 0.9267, 0.4801], ["B", 0.1761, 0.6325, 0.4872], ["B", 0.6895, 0.181, 0.9382], ["O", 0.9982, 0.266, 0.5058], ["O", 0.4087, 0.8242, 0.5113], ["O", 0.1754, 0.5517, 0.6753], ["O", 0.9995, 0.5322, 0.9298], ["O", 0.9267, 0.8383, 0.9119], ["O", 0.438, 0.4878, 0.5509], ["O", 0.5906, 0.6068, 0.7336], ["B", 0.4779, 0.2794, 0.6508], ["O", 0.1929, 0.7757, 0.8223], ["O", 0.3239, 0.7615, 0.6774]]}, "structure_after_r2scan": {"lattice_angstrom": [[11.81, 0.0, 0.0], [0.0, 11.81, 0.0], [0.0, 0.0, 34.422]], "sites_fractional": [["In", 0.0042, 0.0153, 0.4278], ["In", 0.243, 0.2672, 0.4309], ["In", 0.027, 0.481, 0.4325], ["In", 0.2469, 0.7654, 0.4245], ["In", 0.504, 0.9993, 0.4184], ["In", 0.7424, 0.2428, 0.4326], ["In", 0.5055, 0.4958, 0.4247], ["In", 0.742, 0.7196, 0.4238], ["P", 0.128, 0.3708, 0.3804], ["P", 0.3692, 0.1319, 0.3863], ["P", 0.1196, 0.8845, 0.3847], ["P", 0.3716, 0.6252, 0.3876], ["P", 0.6305, 0.3676, 0.386], ["P", 0.8703, 0.1284, 0.3866], ["P", 0.6348, 0.8672, 0.3839], ["P", 0.8914, 0.6135, 0.3888], ["In", 0.996, 0.247, 0.342], ["In", 0.2529, 0.0043, 0.3424], ["In", 0.9977, 0.7482, 0.3434], ["In", 0.2519, 0.5021, 0.3418], ["In", 0.4988, 0.249, 0.3429], ["In", 0.7532, 0.0007, 0.3422], ["In", 0.4986, 0.7479, 0.3427], ["In", 0.7549, 0.5002, 0.3442], ["P", 0.125, 0.125, 0.3002], ["P", 0.375, 0.375, 0.3002], ["P", 0.125, 0.625, 0.3002], ["P", 0.375, 0.875, 0.3002], ["P", 0.625, 0.125, 0.3002], ["P", 0.875, 0.375, 0.3002], ["P", 0.625, 0.625, 0.3002], ["P", 0.875, 0.875, 0.3002], ["In", 0.0, 0.0, 0.2573], ["In", 0.25, 0.25, 0.2573], ["In", 0.0, 0.5, 0.2573], ["In", 0.25, 0.75, 0.2573], ["In", 0.5, 0.0, 0.2573], ["In", 0.75, 0.25, 0.2573], ["In", 0.5, 0.5, 0.2573], ["In", 0.75, 0.75, 0.2573], ["P", 0.125, 0.375, 0.2144], ["P", 0.375, 0.125, 0.2144], ["P", 0.125, 0.875, 0.2144], ["P", 0.375, 0.625, 0.2144], ["P", 0.625, 0.375, 0.2144], ["P", 0.875, 0.125, 0.2144], ["P", 0.625, 0.875, 0.2144], ["P", 0.875, 0.625, 0.2144], ["In", 0.0, 0.25, 0.1715], ["In", 0.25, 0.0, 0.1715], ["In", 0.0, 0.75, 0.1715], ["In", 0.25, 0.5, 0.1715], ["In", 0.5, 0.25, 0.1715], ["In", 0.75, 0.0, 0.1715], ["In", 0.5, 0.75, 0.1715], ["In", 0.75, 0.5, 0.1715], ["P", 0.125, 0.125, 0.1287], ["P", 0.375, 0.375, 0.1287], ["P", 0.125, 0.625, 0.1287], ["P", 0.375, 0.875, 0.1287], ["P", 0.625, 0.125, 0.1287], ["P", 0.875, 0.375, 0.1287], ["P", 0.625, 0.625, 0.1287], ["P", 0.875, 0.875, 0.1287], ["In", 0.005, 0.9976, 0.085], ["In", 0.2503, 0.248, 0.0841], ["In", 0.9982, 0.5011, 0.0861], ["In", 0.243, 0.7573, 0.0854], ["In", 0.4994, 0.0014, 0.0859], ["In", 0.7469, 0.2529, 0.0868], ["In", 0.4983, 0.5027, 0.0856], ["In", 0.7483, 0.7506, 0.0851], ["P", 0.1181, 0.3748, 0.0428], ["P", 0.3781, 0.1219, 0.042], ["P", 0.1339, 0.8862, 0.0386], ["P", 0.3719, 0.6324, 0.0454], ["P", 0.63, 0.3835, 0.0441], ["P", 0.8716, 0.1239, 0.0471], ["P", 0.6239, 0.8778, 0.043], ["P", 0.871, 0.6218, 0.0428], ["In", 0.9761, 0.2588, 0.0033], ["In", 0.2801, 0.9927, 0.9908], ["In", 0.0015, 0.7498, 0.0052], ["In", 0.2573, 0.4997, 0.0057], ["In", 0.5162, 0.2459, 0.005], ["In", 0.7531, 0.0023, 0.0031], ["In", 0.4821, 0.7669, 0.0016], ["In", 0.7467, 0.5016, 0.9972], ["B", 0.6802, 0.9872, 0.9116], ["B", 0.7332, 0.4502, 0.6603], ["B", 0.9079, 0.5878, 0.8013], ["B", 0.3018, 0.7697, 0.5229], ["O", 0.3571, 0.2344, 0.635], ["B", 0.4315, 0.8232, 0.474], ["O", 0.273, 0.3985, 0.5261], ["B", 0.4682, 0.3224, 0.8509], ["B", 0.0378, 0.9616, 0.6724], ["B", 0.0894, 0.5481, 0.9515], ["O", 0.6374, 0.1829, 0.7011], ["O", 0.67, 0.5712, 0.7848], ["B", 0.6212, 0.0552, 0.4886], ["O", 0.8486, 0.3559, 0.975], ["B", 0.8545, 0.6123, 0.6736], ["O", 0.0426, 0.1311, 0.9705], ["B", 0.6523, 0.9172, 0.6501], ["O", 0.8903, 0.5793, 0.7619], ["O", 0.6975, 0.7499, 0.4858], ["B", 0.8617, 0.2292, 0.6684], ["B", 0.4403, 0.6037, 0.7173], ["O", 0.1272, 0.287, 0.9409], ["B", 0.8344, 0.8953, 0.6837], ["O", 0.9739, 0.4283, 0.704], ["B", 0.4405, 0.3492, 0.4838], ["O", 0.3838, 0.8711, 0.9709], ["O", 0.7923, 0.1407, 0.6589], ["O", 0.6318, 0.599, 0.4492], ["O", 0.9701, 0.3204, 0.8316], ["B", 0.7095, 0.5663, 0.8219], ["O", 0.9393, 0.5995, 0.6467], ["O", 0.8581, 0.7714, 0.7655], ["B", 0.8426, 0.3576, 0.6118], ["O", 0.6307, 0.025, 0.66], ["O", 0.2786, 0.4779, 0.7949], ["B", 0.6052, 0.3012, 0.6964], ["O", 0.3364, 0.8428, 0.8155], ["B", 0.0469, 0.629, 0.6582], ["O", 0.0163, 0.6139, 0.8125], ["O", 0.732, 0.2642, 0.9268], ["O", 0.2757, 0.7399, 0.5592], ["O", 0.506, 0.1673, 0.7666], ["O", 0.8188, 0.9511, 0.7892], ["O", 0.5004, 0.4496, 0.4906], ["O", 0.5172, 0.2173, 0.8486], ["O", 0.8849, 0.8452, 0.8445], ["B", 0.062, 0.0349, 0.5356], ["B", 0.8971, 0.9304, 0.5071], ["O", 0.3162, 0.6949, 0.8608], ["O", 0.5633, 0.3405, 0.7341], ["O", 0.0922, 0.73, 0.647], ["O", 0.3783, 0.8924, 0.4471], ["B", 0.9714, 0.4475, 0.9054], ["O", 0.5218, 0.3064, 0.665], ["B", 0.3408, 0.4342, 0.5568], ["O", 0.4202, 0.9978, 0.7853], ["B", 0.1896, 0.0955, 0.4844], ["O", 0.1398, 0.9058, 0.6752], ["O", 0.8561, 0.1938, 0.7975], ["O", 0.1676, 0.3536, 0.8312], ["B", 0.1143, 0.1323, 0.6979], ["O", 0.3446, 0.6875, 0.6202], ["O", 0.4017, 0.8637, 0.5905], ["O", 0.8705, 0.3562, 0.5727], ["O", 0.4128, 0.082, 0.5371], ["B", 0.8911, 0.3167, 0.4856], ["O", 0.9392, 0.9057, 0.6681], ["O", 0.6114, 0.1123, 0.4539], ["O", 0.7336, 0.5688, 0.9428], ["O", 0.9701, 0.9665, 0.5353], ["O", 0.0699, 0.3173, 0.5727], ["O", 0.0441, 0.0773, 0.6724], ["O", 0.1591, 0.5563, 0.5126], ["B", 0.0662, 0.693, 0.8352], ["B", 0.3674, 0.5234, 0.7753], ["O", 0.4455, 0.2634, 0.5101], ["B", 0.6525, 0.6485, 0.9478], ["B", 0.2726, 0.3929, 0.8217], ["O", 0.7566, 0.4271, 0.6215], ["O", 0.5888, 0.642, 0.9811], ["O", 0.8784, 0.8622, 0.9808], ["B", 0.5898, 0.8055, 0.8965], ["O", 0.0219, 0.7252, 0.8708], ["B", 0.9361, 0.7995, 0.8762], ["O", 0.1616, 0.3979, 0.4689], ["B", 0.344, 0.764, 0.5915], ["O", 0.1233, 0.0863, 0.7347], ["O", 0.4602, 0.5802, 0.8843], ["O", 0.4745, 0.5251, 0.7915], ["O", 0.1188, 0.6352, 0.4494], ["O", 0.1701, 0.2252, 0.6859], ["O", 0.3494, 0.5713, 0.7396], ["O", 0.5685, 0.86, 0.6294], ["O", 0.3136, 0.344, 0.921], ["B", 0.1946, 0.4473, 0.5025], ["O", 0.8757, 0.6886, 0.7034], ["O", 0.6399, 0.5701, 0.8534], ["B", 0.8076, 0.132, 0.8264], ["B", 0.872, 0.6776, 0.7425], ["B", 0.1673, 0.7965, 0.6671], ["O", 0.9171, 0.9258, 0.4682], ["O", 0.4911, 0.78, 0.8783], ["B", 0.083, 0.4633, 0.7012], ["B", 0.0633, 0.373, 0.8453], ["O", 0.1505, 0.0162, 0.5093], ["B", 0.229, 0.3167, 0.7002], ["B", 0.3071, 0.2756, 0.6036], ["O", 0.288, 0.159, 0.489], ["B", 0.5439, 0.5183, 0.8667], ["O", 0.5485, 0.9955, 0.5798], ["O", 0.8813, 0.3763, 0.9063], ["B", 0.382, 0.1671, 0.5133], ["B", 0.4247, 0.6867, 0.8745], ["O", 0.398, 0.3478, 0.4472], ["B", 0.9304, 0.2805, 0.7967], ["O", 0.6344, 0.9101, 0.8875], ["B", 0.9419, 0.3331, 0.7247], ["O", 0.2351, 0.2057, 0.5828], ["B", 0.5645, 0.2687, 0.7641], ["O", 0.4878, 0.2684, 0.9466], ["B", 0.6875, 0.1181, 0.6746], ["O", 0.6081, 0.0981, 0.5245], ["B", 0.1382, 0.1702, 0.9532], ["B", 0.7046, 0.8612, 0.4981], ["O", 0.5059, 0.7466, 0.4607], ["B", 0.1255, 0.2167, 0.5721], ["O", 0.7926, 0.8953, 0.52], ["B", 0.8198, 0.3333, 0.9364], ["B", 0.5231, 0.0577, 0.5487], ["O", 0.1698, 0.4024, 0.717], ["O", 0.7544, 0.5588, 0.6732], ["O", 0.6432, 0.7416, 0.9236], ["B", 0.967, 0.3326, 0.5541], ["B", 0.5046, 0.9064, 0.6012], ["O", 0.8658, 0.0454, 0.8457], ["O", 0.665, 0.1496, 0.9809], ["B", 0.2073, 0.3662, 0.9332], ["B", 0.6153, 0.2171, 0.8277], ["B", 0.2179, 0.0677, 0.7562], ["O", 0.3709, 0.3754, 0.987], ["B", 0.4942, 0.5324, 0.5202], ["O", 0.3102, 0.138, 0.7531], ["B", 0.3242, 0.9379, 0.7937], ["B", 0.3932, 0.3303, 0.9501], ["O", 0.9016, 0.295, 0.6384], ["O", 0.2206, 0.9747, 0.7803], ["O", 0.0647, 0.1233, 0.56], ["O", 0.8935, 0.3833, 0.4524], ["B", 0.8302, 0.8811, 0.7578], ["O", 0.8981, 0.2415, 0.7063], ["O", 0.8136, 0.9235, 0.7218], ["O", 0.5354, 0.4043, 0.8666], ["O", 0.4275, 0.6343, 0.6794], ["O", 0.3629, 0.3376, 0.8364], ["O", 0.7479, 0.8604, 0.6599], ["O", 0.9622, 0.3348, 0.7637], ["O", 0.2305, 0.7363, 0.4914], ["O", 0.6402, 0.0922, 0.9153], ["O", 0.5532, 0.628, 0.5151], ["B", 0.8571, 0.9446, 0.8268], ["O", 0.2363, 0.1139, 0.951], ["B", 0.3474, 0.693, 0.6602], ["O", 0.7681, 0.9583, 0.9382], ["O", 0.3342, 0.3845, 0.5917], ["O", 0.7026, 0.3702, 0.6852], ["B", 0.2697, 0.7641, 0.8331], ["B", 0.4138, 0.1033, 0.7681], ["O", 0.0533, 0.4423, 0.8777], ["O", 0.6992, 0.1445, 0.8382], ["B", 0.8526, 0.8756, 0.9424], ["O", 0.109, 0.628, 0.9789], ["O", 0.1853, 0.479, 0.9453], ["O", 0.8249, 0.57, 0.8283], ["O", 0.1325, 0.1249, 0.4514], ["O", 0.6275, 0.292, 0.7971], ["B", 0.5645, 0.5641, 0.7694], ["B", 0.5919, 0.6764, 0.4795], ["O", 0.3419, 0.3298, 0.695], ["O", 0.8142, 0.2312, 0.4861], ["O", 0.6245, 0.9363, 0.4844], ["B", 0.1627, 0.6394, 0.4857], ["B", 0.6749, 0.173, 0.9415], ["O", 0.9702, 0.3335, 0.5143], ["O", 0.3967, 0.8254, 0.5121], ["O", 0.1111, 0.5599, 0.6812], ["O", 0.9884, 0.5261, 0.935], ["O", 0.9081, 0.8204, 0.9144], ["O", 0.4228, 0.515, 0.5504], ["O", 0.547, 0.605, 0.7328], ["B", 0.4112, 0.2912, 0.6657], ["O", 0.1613, 0.7451, 0.8221], ["O", 0.2719, 0.7613, 0.6789]]}, "definitions": "The barrier for holes is the channel's valence edge less the insulator's, and that for electrons is the insulator's conduction edge less the channel's. By our own rule, the glass's valence edge passes over one filled level for every 20 anions, which in oxides usually puts it 0.2 to 0.7 eV under the highest, and with nitrogen can put it further. Its conduction edge passes over up to as many empty levels that are spread over fewer than ten atoms.", "run_times": ["r²SCAN and HSE06 on the channel's crystal in our DFT code (8 atoms): 28 s on 16 vCPUs (AMD EPYC).", "melt, quench and vibrations of the glass with PET-MAD, 6 runs (130 atoms): 1,594 to 1,760 s each on 4 vCPUs (Intel Xeon).", "r²SCAN relaxation of the glass in our DFT code, 6 runs (130 atoms): 505 to 1,236 s each on 16 vCPUs (AMD EPYC, Intel Xeon).", "levels of the glass in our DFT code, once with HSE06 and twice with dielectric-dependent PBE0, 6 runs (130 atoms): 222 to 370 s each on 16 vCPUs (AMD EPYC, Intel Xeon).", "melt and quench of the insulator on the channel with PET-MAD, 10 runs (280 atoms): 940 to 2,915 s each on 16 vCPUs (AMD EPYC, Intel Xeon).", "r²SCAN relaxation of the stack in our DFT code, 10 runs (280 atoms): 222 to 887 s each on 16 vCPUs (AMD EPYC, Intel Xeon)."]}